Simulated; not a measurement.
{"formula": "SrCN2", "space_group": "Pnma", "property": "point defect", "of": {"defect": "interstitial Li"}, "method": {"name": "HSE06 supercell at one k-point, with the atoms held where r²SCAN left them after a search in PBEsol, and corrected for its size", "program": "VASP 6.6.1, with our DFT code for the band gap and the permittivities, and pydefect 0.10.1 for the correction"}, "notes": ["Charges from +1 to −1 were calculated, in a supercell of 64 atoms whose images lie 9.6 Å apart. There, at one mean-value k-point, away from Γ, VASP relaxed seven defect structures with PBEsol, and then, with r²SCAN, the best at each charge that the defect held. A relaxation stops, often at its first step in the second functional, once it is predicted to gain under 4 meV more in the first or 8 meV in the second, and that gain is counted. One that runs out of steps may have up to 50 meV left. The size correction (after Kumagai and Oba) uses a static permittivity of 6.3 to 8.7 by axis.", "Only its likeliest places were calculated, so a lower one may have been missed. Only the nearest neighbours are listed, so longer bonds may be left out.", "The remaining notes are on the crystal's structure and ground state.", "The gap in r²SCAN is typically 20 to 30% too narrow, by our tests."], "caution": "Some of these results are doubtful; see the notes after them.", "structure": {"cell": {"a": 12.448, "b": 3.966, "c": 5.401}, "sites": [["Sr", "4c", 0.1308, 0.25, 0.1131], ["C", "4c", 0.377, 0.25, 0.1143], ["N", "4c", 0.3274, 0.25, 0.9168], ["N", "4c", 0.4234, 0.25, 0.3151]], "relaxed_in": "r²SCAN", "starting_structure": "a calculated one from the Materials Project"}, "values": {"host_band_gap_eV": 4.84, "stable_charges": null, "transition_levels": null}, "ground_state": {"method": "r²SCAN", "program": "our DFT code", "energy_above_hull_meV_per_atom": 0, "magnetic_order": "none"}, "notes_on_the_results": {"notes": ["VASP then ran HSE06 on three of the defect's structures and on the perfect cell, with the atoms held. Those are the states that were stable in r²SCAN or might become so, and the hybrid hasn't tested any other charge. The valence-band top is the perfect cell's highest level, moved by r²SCAN's step from its k-point to the true top, and the gap of 4.8 eV is HSE06's by our DFT code.", "The study in r²SCAN has these doubts. At a charge of 0 the electron is loosely trapped. In our tests such ones came out up to 1.1 eV deeper than in HSE06, so that charge's energy and levels aren't settled. A charge more negative than 0 would be unusual for this defect, and isn't counted. That charge may be the lowest in mid-gap, so the energy there isn't settled. Whether a charge more negative than 0 is stable isn't known, since that turns on an energy that this method can't give. The hybrid ran only on its structures, so a level beside a charge of −1 isn't settled here either.", "As the Fermi level rises through the gap, the defect's charge seems to go from +1 to −1. (+1/−1) isn't settled: at a charge of 0, the study in r²SCAN, with self-interaction taken out, traps its electron, and the hybrid binds it less than that study does, and by under 0.6 eV if at all, on a structure from that study. Whatever that state's energy, the charges +1 and −1 cross 4.17 eV above the valence-band top and 0.67 eV below the conduction-band bottom, so the donor level is at least that deep. The charge of −1 may not be stable at all, since the state at a charge of 0 may lie lower.", "Counting from the valence-band top, the study from r²SCAN's energies, in the same gap, has (+1/0) at 3.35 eV; (0/−1) unsettled at 4.71 eV. That study's energy at a charge of 0 isn't plain r²SCAN's, whose self-interaction tends to spread a carrier. The trapped electron's energy is taken from its orbital, as calculated in the same structure without that carrier. Not all of that study's levels are settled.", "At a charge of +1, it has 4 N at 2.02 to 2.16 Å. At a charge of −1, it has 3 N at 1.92 to 2.20 Å and 2 C at 2.14 to 2.22 Å.", "With self-interaction taken out, the study in r²SCAN traps an electron 1.48 eV from the conduction-band bottom, at a charge of 0. Methods can differ by half an eV or more on such a carrier, even on one structure.", "At a charge of −1 the defect has more electrons than its kind usually holds. The extra electrons may be trapped on the host's atoms beside it, and no run shows whether they would be lower if trapped far away.", "These further numbers aren't settled. A state at a charge of 0 isn't counted, since a carrier is bound less than in r²SCAN with its self-interaction taken out. If it is counted, then by HSE06's own states, at +1, 0 and −1, the metastable (+1/0) lies 0.54 eV below the conduction-band bottom.", "HSE06 often makes so wide a gap too narrow, by a few tenths of an eV or, in the widest, by over 2 eV, so levels may lie further from one edge or both than is given, and one just inside the true gap may be missed."], "on_the_method": {"known_error": "This sort of defect wasn't checked systematically, but donors' levels deeper than 0.1 eV were 0.3 eV from measured ones on average, and anion vacancies' 0.5 eV."}}, "run_times": {"this_property": ["Our DFT code, r²SCAN single point (16 atoms, 40 k-points): 4 s on 4 vCPUs (Intel Xeon 6975P-C).", "Our DFT code, HSE06 single point with band energies (16 atoms, 30 k-points, bands at 4 k-points): 36 s on 16 vCPUs (AMD EPYC).", "Our DFT code, r²SCAN single point with band energies (16 atoms, 72 k-points, bands at 4 k-points): 8 s on 4 vCPUs (AMD EPYC 9R45).", "Our DFT code, r²SCAN DFPT Γ-point phonons, permittivity and Born charges with their ground state (16 atoms, 40 k-points, further k-points of its own for the field's response): 26 s on 16 vCPUs (AMD EPYC).", "pydefect, finite-size charge corrections, 15 runs: 2 to 4 s each on 4 vCPUs, summing to 40 s.", "Its runs, timed or not, include those on the perfect crystal, and the semilocal search for the defect's structures."]}}